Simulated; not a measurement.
{"formula": "PrFe4P12", "space_group": "Im-3", "property": "the elastic constants, and the bulk, shear and Young's moduli, in a hybrid", "method": {"name": "small strains in a hybrid, starting from the crystal as relaxed in B3LYP", "program": "dft", "run_in": "B3LYP", "in_general": "The crystal is strained slightly along each independent direction, in the hybrid that relaxed it and its own magnetic order. Each cell's atoms are relaxed on a coarse k-mesh, and r²SCAN's change of stress on a fine one corrects for that, except in a magnetic or correlated insulator, or where a strain nearly closes r²SCAN's gap. The moduli are Hill's means at 0 K. The DFT code relaxes the crystal and each strained cell's atoms, and gives the stresses. Our own scripts combine them and fit the constants.", "caveats": ["Those differ slightly, which adds to the error of any difference between the runs, and can by itself fail a check.", "Our PAW files hold the 4f electrons of Pr in the core, as those of a trivalent ion, so its 4f moments and levels are left out unless a method treats that shell by name."]}, "caution": "Some of these results are doubtful; see the notes after them.", "structure": {"cell": {"a": 7.894}, "sites": [["Pr", "2a", 0, 0, 0], ["Fe", "8c", 0.25, 0.25, 0.25], ["P", "24g", 0, 0.1474, 0.3553]], "relaxed_in": "B3LYP", "starting_structure": "a measured one from the Crystallography Open Database"}, "values": {"bulk_modulus_in_GPa": 140, "shear_modulus_in_GPa": 117, "Young's_modulus_in_GPa": 275}, "notes_on_the_results": {"notes": ["The DFT code strained the relaxed crystal in B3LYP. Its largest moment is 0.11 μB. Its stresses are corrected for a coarse k-mesh by runs of r²SCAN. r²SCAN has next to no gap there, so that correction is rough. With unscreened exchange a metal's shear constants may be further off.", "Elastic constants in GPa (atoms relaxed under strains of about 2%): C₁₁ = 300, C₁₂ = 59.7, C₄₄ = 116.", "A polycrystal, by Hill's mean: bulk modulus 140 GPa, shear modulus 117 GPa, Young's modulus 275 GPa, Poisson's ratio 0.17.", "With 64 k-points on the coarse mesh in place of 32, the bulk and shear moduli are 140 and 116 GPa, and single strains' stiffnesses move by up to 3%.", "Held at the hybrid's lattice and not its own, and with its atoms relaxed, r²SCAN gives a bulk modulus of 137 GPa and a shear modulus of 121 GPa."], "on_the_method": {"caveats": ["The DFT code strained the relaxed crystal in B3LYP. Its largest moment is 0.11 μB. Its stresses are corrected for a coarse k-mesh by runs of r²SCAN.", "r²SCAN has next to no gap there, so that correction is rough. With unscreened exchange a metal's shear constants may be further off.", "With 64 k-points on the coarse mesh in place of 32, the bulk and shear moduli are 140 and 116 GPa, and single strains' stiffnesses move by up to 3%."]}}, "run_times": {"this_calculation": ["r²SCAN relaxation in a fixed cell for the elastic constants, 3 runs (17 atoms, 9×9×9 k-mesh, spin-polarised): from 2.7 min to 14 min (both of those: 5 steps) on 16 vCPUs, summing to 27 min.", "r²SCAN relaxation in a fixed cell for the elastic constants, with its SCF unconverged, 2 runs (17 atoms, 9×9×9 k-mesh, spin-polarised, 3 steps): 15 to 23 min each on 16 vCPUs.", "B3LYP relaxation in a fixed cell for the elastic constants, 6 runs (17 atoms, 32 k-points, spin-polarised): from 2.0 min (3 steps) to 10 min (4 steps) on 16 vCPUs, summing to 40 min.", "r²SCAN single point for the elastic constants, 6 runs (17 atoms): from 15 s (32 k-points) to 20 s (4×4×4 k-mesh) on 4 vCPUs (Intel Xeon), summing to 1.8 min.", "r²SCAN single point for the elastic constants, 3 runs (17 atoms, 9×9×9 k-mesh): from 28 s to 58 s on 16 vCPUs, summing to 2.1 min.", "B3LYP single point for the elastic constants, 2 runs (17 atoms, 4×4×4 k-mesh): 2.3 to 4.0 min each on 16 vCPUs (Intel Xeon).", "Together these used 30 vCPU-hours."]}}